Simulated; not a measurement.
{"formula": "C20H14Cl2", "space_group": "P2_1/c", "property": "refractive index and optical absorption", "method": {"name": "r²SCAN+rVV10 by independent particles, moved to HSE06's gap, without excitons, local fields, phonons or spin–orbit coupling", "program": "dft", "known_error": "In our tests on three crystals of molecules or rare-gas atoms the refractive index was 6 to 9% too high, partly because their relaxed cells are denser than the measured ones."}, "notes": ["Local fields, which are strong in a molecule or a molecular ion, would lower the index most along its bonds, and can halve the birefringence.", "The onsets rest on HSE06's gap, which is too narrow in such crystals, and leave out excitons, which lower a real edge and so take back much of that error, or reverse it. In our two tests, that gap lay 0.3 and 0.4 eV above the measured edge of absorption.", "Coordinates of k are in the reciprocal axes of the conventional cell.", "The remaining notes are on the crystal's structure and ground state.", "In a crystal of molecules, the gap in r²SCAN+rVV10 was typically 35 to 45% narrower than by G₀W₀ in our tests."], "structure": {"cell": {"a": 8.94, "b": 12.547, "c": 6.49, "beta": 98.47}, "sites": [["C", "4e", 0.0117, 0.1616, 0.4806], ["C", "4e", 0.0329, 0.1086, 0.6744], ["C", "4e", 0.0731, 0.5035, 0.5576], ["C", "4e", 0.094, 0.5612, 0.7519], ["C", "4e", 0.1282, 0.6686, 0.1391], ["C", "4e", 0.1793, 0.1019, 0.7968], ["C", "4e", 0.1955, 0.0475, 0.981], ["C", "4e", 0.2374, 0.5712, 0.8743], ["C", "4e", 0.2516, 0.623, 0.0628], ["C", "4e", 0.3126, 0.1542, 0.724], ["H", "4e", 0.1078, 0.197, 0.4228], ["H", "4e", 0.1432, 0.7074, 0.2896], ["H", "4e", 0.293, 0.2395, 0.6954], ["H", "4e", 0.3079, 0.0424, 0.0694], ["H", "4e", 0.3377, 0.5381, 0.8239], ["H", "4e", 0.3365, 0.1199, 0.5772], ["H", "4e", 0.4138, 0.1457, 0.839], ["Cl", "4e", 0.4284, 0.632, 0.2153]], "relaxed_in": "r²SCAN+rVV10", "starting_structure": "a measured one from the Crystallography Open Database"}, "values": {"refractive_index_at_long_wavelengths": 1.97, "electronic_permittivity": 3.88, "refractive_index_at_589_nm": 2.1, "refractive_index_at_589_nm_by_polarisation": {"along b": 1.83, "at 27° from a": 2.06, "at 35° from c": 2.37}, "birefringence_at_long_wavelengths": 0.446, "birefringence_at_589_nm": 0.546, "abbe_number": 8.8, "onset_of_direct_absorption_at_1_per_μm_eV": 3.22, "onset_above_band_gap_eV": 0.08, "onset_of_direct_absorption_at_10_per_μm_eV": 3.39, "direct_absorption_at_589_nm_per_μm": 0, "efficiency_of_an_ideal_solar_cell_0.5_μm_thick_by_direct_absorption_percent": 2.6}, "ground_state": {"method": "r²SCAN+rVV10", "program": "dft", "energy_above_hull_meV_per_atom": 128, "magnetic_order": "none"}, "notes_on_the_results": {"notes": ["Every transition is moved up by 0.59 eV, which makes the least direct gap 3.20 eV, as in HSE06. The band gap in HSE06 is 3.14 eV, and without phonons nothing is absorbed between the two.", "The transition across r²SCAN+rVV10's least direct gap, at the zone-boundary point k = (0.5, 0, 0), is weak: its Kane energy 2|p|²/m is 0.23 eV, as a mean over polarisations. The first transition at that point whose mean Kane energy is 1 eV or more lies 0.23 eV higher.", "Some polarisation reaches 1 per μm at 3.20 eV, and at 3.41 eV all of them do, a spread of 0.21 eV. The first polarisation lies along b and the last at 42° from a, 90° apart.", "Up to 10 eV, the mean ε₂, smoothed by 0.1 eV, has 7 peaks, of which the lowest in energy and the most prominent are 8.6 at 4.1 eV, 3.4 at 5.0 eV, 2.4 at 5.9 eV and 1.6 at 6.4 eV.", "Sunlight (AM1.5G) offers 1.2 mA/cm² above the band gap of 3.14 eV, of which a film 500 nm thick on a mirror, with no reflection at its front, absorbs 1.0 by direct transitions. With only the radiative loss of a perfect absorber with that gap, a film's efficiency would be 2.6%."]}, "run_times": {"this_property": ["HSE06 single point with band energies (72 atoms, 12 k-points, bands at 5 k-points): 84 s on 32 vCPUs (Intel Xeon).", "r²SCAN+rVV10 single point with independent-particle optics (72 atoms, 36 k-points, 18-point k-mesh for the optics, 282 bands, k·p interpolation between the k-points): 83 s on 16 vCPUs (Intel Xeon).", "r²SCAN+rVV10 single point with independent-particle optics (72 atoms, 36 k-points, 1 k-point for the optics, 101 empty bands): 35 s on 16 vCPUs (Intel Xeon).", "Together these used 76 vCPU-minutes."]}}